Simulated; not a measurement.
{"formula": "Rb6Pd3Br4Cl8", "space_group": "Amm2", "property": "spin–orbit splittings at the band edges", "method": {"name": "r²SCAN with spin–orbit coupling", "program": "dft", "known_error": "In our tests on 11 semiconductors with no atom heavier than tellurium, r²SCAN's split-off energies were typically 5% under the measured ones (in Carrier and Wei, arXiv:cond-mat/0403409), while its gaps are usually too narrow, and its spin splittings have had only one test against measurement (Sakano et al., arXiv:1205.3005)."}, "notes": ["The bands, and so the gap, were made self-consistent with spin–orbit coupling, with no atom moved.", "Coordinates of k are in the reciprocal axes of the conventional cell.", "The remaining notes are on the crystal's structure and ground state.", "In our tests on compounds of Rh, Ir, Pd, Pt or Au with oxygen or a halogen, the gap in r²SCAN+rVV10 was typically 30 to 50% narrower than HSE06's, which may itself be too wide."], "structure": {"cell": {"a": 4.326, "b": 31.913, "c": 9.927}, "sites": [["Rb", "4d", 0, 0.0843, 0.0009], ["Rb", "4d", 0, 0.0858, 0.5], ["Rb", "4d", 0, 0.2448, 0.4893], ["Pd", "2b", 0.5, 0, 0.2509], ["Pd", "4e", 0.5, 0.1674, 0.7468], ["Br", "2b", 0.5, 0, 0.0029], ["Br", "2b", 0.5, 0, 0.4984], ["Br", "4e", 0.5, 0.1692, 0.993], ["Cl", "4e", 0.5, 0.0727, 0.2507], ["Cl", "4e", 0.5, 0.0949, 0.751], ["Cl", "4e", 0.5, 0.1658, 0.5115], ["Cl", "4e", 0.5, 0.2401, 0.7415]], "relaxed_in": "r²SCAN+rVV10", "starting_structure": "a guess, made by putting other elements into another crystal's structure, and relaxing or resizing it with learned potentials"}, "values": {"r²SCAN_gap_without_the_coupling_eV": 1.58, "r²SCAN_gap_with_the_coupling_eV": 1.53, "valence_top_at": "zone-boundary point k = (0, 1, 0)", "conduction_bottom_at": "zone-boundary point k = (0, 1, 0)", "valence_spin_splitting_meV": 0, "valence_spin_splitting_coefficient_α_eV_Å": "under 0.05", "conduction_spin_splitting_meV": 0, "conduction_spin_splitting_coefficient_α_eV_Å": "under 0.05"}, "ground_state": {"method": "r²SCAN+rVV10", "program": "dft", "energy_above_hull_meV_per_atom": 1, "magnetic_order": "none"}, "notes_on_the_results": {"notes": ["Without the coupling, neither edge is a threefold level that lies clear of the other bands, so no split-off energy is given.", "Spins at the valence edge: the band's two branches lie within 1 meV of each other. Near the zone-boundary point k = (0, 1, 0) they have no splitting that is linear in k, or one with a coefficient under 0.05 eV Å.", "Spins at the conduction edge: the band's two branches lie within 1 meV of each other. Near the zone-boundary point k = (0, 1, 0) they have no splitting that is linear in k, or one with a coefficient under 0.05 eV Å."]}, "run_times": {"this_property": ["r²SCAN single point, 2 runs (21 atoms): 29 s (18 k-points) and 46 s (56 k-points) on 4 vCPUs (Intel Xeon).", "r²SCAN single point with band energies (21 atoms, 18 k-points, bands at 36 k-points): 12 s on 16 vCPUs (AMD EPYC).", "r²SCAN single point with band energies (21 atoms, 18 k-points, bands at 4 k-points): 35 s on 4 vCPUs (Intel Xeon).", "r²SCAN+SOC single point with band energies (21 atoms, 18 k-points, with a search for the band edges over many further k-points): 3.7 min on 16 vCPUs (Intel Xeon).", "Together these used 70 vCPU-minutes."]}}